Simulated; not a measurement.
{"formula": "Rh4IrGa5", "space_group": "P4/mmm", "property": "orbital make-up of the electronic states", "method": {"name": "r²SCAN, with Löwdin's projections of the states", "program": "our DFT code", "known_error": "In our tests on 61 crystals, our DFT code and VASP agreed within 0.05 eV on a centre and 1 point on a share nine times in ten, but another choice of orbitals often changes a share by 10 to 60% of itself, and typically moves a centre by 0.1 eV, or by 0.3 for an early metal's d and 0.7 for a metal's p."}, "notes": ["Our DFT code projects the states on free atoms' orbitals, made orthogonal by Löwdin's method, and our own script averages over energy, so counts and shares are approximate.", "A shell's centre is the mean energy of the middle 80% of its filled states, over all its element's atoms, and its marks are the means around their 10% and 90% points. Its count includes its share of the bonds, so a formally empty shell has one too.", "Energies are from the Fermi level, and states are counted down to −12 eV, or −17 for Ga 4s and Ga 4p. A shell may have gaps between its marks, so its centre is a mean and needn't be a level. Weight in a distant band can pull a mark far out, and the centre too.", "Densities of states are of both spins, and are converged to about 5%, except beside narrow peaks and in dips. Those at the Fermi level are averaged over about 0.1 eV, so beside a steep edge they take in its tail.", "The rest of the states lies in shells that aren't named, such as most elements' outer s, or in no orbital, as between the atoms. Most metals' empty p shells aren't projected on, so their neighbours' counts and shares take in part of that weight.", "These states are calculated without spin–orbit coupling, which would split Ir 5d."], "structure": {"cell": {"a": 3.007, "c": 15.04}, "sites": [["Rh", "2g", 0, 0, 0.2009], ["Rh", "2g", 0, 0, 0.4003], ["Ir", "1a", 0, 0, 0], ["Ga", "1d", 0.5, 0.5, 0.5], ["Ga", "2h", 0.5, 0.5, 0.102], ["Ga", "2h", 0.5, 0.5, 0.3008]], "relaxed_in": "r²SCAN", "starting_structure": "a calculated one from the Alexandria database"}, "values": {"filled_shells": {"Rh 4d": {"electrons_per_atom": 8.4, "centre_eV": -3.31, "lower_mark_eV": -5.9, "upper_mark_eV": -1.7}, "Ir 5d": {"electrons_per_atom": 8.1, "centre_eV": -3.68, "lower_mark_eV": -6.6, "upper_mark_eV": -1.8}, "Ga 4s": {"electrons_per_atom": 1.0, "centre_eV": -8.43, "lower_mark_eV": -10.7, "upper_mark_eV": -4.8}, "Ga 4p": {"electrons_per_atom": 2.1, "centre_eV": -5.14, "lower_mark_eV": -9.2, "upper_mark_eV": -2.0}}, "states_at_the_fermi_level_per_eV_per_atom": 0.31, "mean_states_per_eV_per_atom_in_ranges_from_the_fermi_level": {"−1.5 to 0 eV": 0.23, "−0.3 to 0 eV": 0.22, "0 to 0.3 eV": 0.58, "0 to 1.5 eV": 0.47}, "shares_at_the_fermi_level_percent": {"Rh 4d": 54, "Ga 4p": 22, "Ir 5d": 11, "Ga 4s": 9, "the rest": 5}, "states_at_the_fermi_level_per_eV_per_atom_of_its_element": {"Rh 4d": 0.42, "Ir 5d": 0.33, "Ga 4s": 0.056, "Ga 4p": 0.14}}, "ground_state": {"method": "r²SCAN", "program": "our DFT code", "energy_above_hull_meV_per_atom": 1, "magnetic_order": "none"}, "notes_on_the_results": {"notes": ["Within 1.5 eV of the Fermi level the density of states, per eV and atom and averaged over about 0.1 eV, is highest (0.77) at +0.25 eV. It stays above half of that from +0.08 to +0.88 eV. Within 1.5 eV of the Fermi level it is lowest (0.18) at −0.35 eV."]}, "run_times": {"this_property": ["Our DFT code, r²SCAN single point with density of states (10 atoms, 432 k-points, 2,420-point k-mesh for the density of states): 20 s on 16 vCPUs (AMD EPYC)."]}}